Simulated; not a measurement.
{"formula": "Sr2YNi2GaO7", "space_group": "Ima2", "property": "orbital make-up of the electronic states", "method": {"name": "r²SCAN+U (U = 2.4 eV on Ni), with Löwdin's projections of the states", "program": "our DFT code", "known_error": "In our tests on eleven compounds of Cr to Ni, VASP's U, which acts on other orbitals than our DFT code's, gave the d states 1 to 9 points more of the valence edge, in one made the lowest empty state another band's, and moved the d states' centre up by up to 0.4 eV and the anion's p down by up to 0.6 in the five where those were compared, while another choice of orbitals often changes a share by 10 to 60% of itself."}, "notes": ["Our DFT code projects the states on free atoms' orbitals, made orthogonal by Löwdin's method, and our own script averages over energy, so counts and shares are approximate.", "A shell's centre is the mean energy of the middle 80% of its filled states, over all its element's atoms, and its marks are the means around their 10% and 90% points. Its count includes its share of the bonds, so a formally empty shell has one too.", "What a shell has below the lowest energy that is counted, as in the 2s bands of N, O and F, is left out, so its count can be short.", "Energies are from the valence-band top, and states are counted down to −12 eV, or −17 for Ga 4s. A shell may have gaps between its marks, so its centre is a mean and needn't be a level. Weight in a distant band can pull a mark far out, and the centre too.", "The U lowers the filled states of the shell that it acts on and raises the empty ones, so these figures depend on its size.", "The shares of the highest filled and the lowest empty state are means over any states that are degenerate with them. Those within 0.3 eV can differ, since a flatter band nearby can outweigh that state.", "The rest of the states lies in shells that aren't named, such as most elements' outer s, or in no orbital, as between the atoms. Most metals' empty p shells aren't projected on, so their neighbours' counts and shares take in part of that weight.", "The empty d shell of Sr is projected on for the shares, and not for the counts.", "The d shells of Sr and Y are wide enough to take in part of the neighbours' states, so their weight in the filled states can be too high.", "The remaining notes are on the crystal's structure and ground state.", "In our tests on oxides of divalent Mn or Ni, the gap in r²SCAN with a U was mostly too narrow, by up to 1.8 eV.", "r²SCAN+U can choose the wrong magnetic order, or give one to a crystal that really has none."], "structure": {"cell": {"a": 22.083, "b": 5.6, "c": 5.491}, "sites": [["Sr", "8c", 0.1491, 0.0169, 0], ["Y", "4a", 0, 0, -0.0008], ["Ni", "8c", 0.0817, 0.5005, 0.0039], ["Ga", "4b", 0.25, 0.5736, 0.9658], ["O", "4b", 0.25, 0.631, 0.6278], ["O", "8c", 0.0631, 0.2335, 0.2385], ["O", "8c", 0.0682, 0.7666, 0.7716], ["O", "8c", 0.1753, 0.0515, 0.5304]], "relaxed_in": "r²SCAN+U (U = 2.4 eV on Ni)", "starting_structure": "a calculated one from the Materials Project"}, "values": {"filled_shells": {"Y 4d": {"electrons_per_atom": 1.2, "centre_eV": -3.46, "lower_mark_eV": -5.4, "upper_mark_eV": -1.5}, "Ni 3d": {"electrons_per_atom": 8.2, "centre_eV": -3.41, "lower_mark_eV": -5.7, "upper_mark_eV": -1.2}, "Ga 4s": {"electrons_per_atom": 0.5, "centre_eV": -6.92, "lower_mark_eV": -8.4, "upper_mark_eV": -4.9}, "Ga 4p": {"electrons_per_atom": 0.8, "centre_eV": -4.53, "lower_mark_eV": -5.8, "upper_mark_eV": -2.9}, "O 2p": {"electrons_per_atom": 5.2, "centre_eV": -3.1, "lower_mark_eV": -5.4, "upper_mark_eV": -1.3}}, "shares_within_0.3_eV_of_the_valence_band_top_percent": {"O 2p": 64, "Ni 3d": 31, "Y 4d": 1, "Sr 4d": 1, "the rest": 3}, "shares_within_0.3_eV_of_the_conduction_band_bottom_percent": {"Ni 3d": 58, "Y 4d": 17, "O 2p": 5, "Ga 4s": 3, "Sr 4d": 2, "Ga 4p": 1, "the rest": 13}, "shares_of_the_highest_filled_state_percent": {"O 2p": 68, "Ni 3d": 28, "Y 4d": 1, "the rest": 2}, "shares_of_the_lowest_empty_state_percent": {"Ni 3d": 57, "Y 4d": 18, "Ga 4s": 4, "O 2p": 3, "Sr 4d": 2, "Ga 4p": 1, "the rest": 14}}, "ground_state": {"method": "r²SCAN+U", "program": "our DFT code", "energy_above_hull_meV_per_atom": 51, "magnetic_order": "antiferromagnetic"}, "run_times": {"this_property": ["Our DFT code, r²SCAN+U single point with density of states, 2 runs (52 atoms, 75 k-points, 300-point k-mesh for the density of states, spin-polarised): 14 to 16 min each on 16 vCPUs (AMD EPYC).", "Of these, the runs added for the analysis of the shells (methods run: r²SCAN+U) used 3.7 vCPU-hours.", "Of these, the runs added for the analysis of the band edges (methods run: r²SCAN+U) used 4.3 vCPU-hours.", "A calculation may also rest on runs that weren't added for it."]}}